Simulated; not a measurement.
{"formula": "UMoO4", "space_group": "Cmmm", "property": "refractive index and optical absorption", "method": {"name": "r²SCAN+U by independent particles, moved to HSE06's gap, without excitons, local fields, phonons or spin–orbit coupling", "program": "dft", "known_error": "We have no test on magnets, and in our tests on 54 other crystals with direct gaps over 1.2 eV, it missed the refractive index measured below the gap by 3% on average."}, "notes": ["In a magnet one shift for all transitions is crude, and those within an ion's own shell, which colour many such crystals, are missing. With uranium, spin–orbit coupling could lower the edge by anything from almost nothing to about 1.2 eV, and no value from this spectrum is corrected for that. If p, d or f levels of uranium form a band edge, spin–orbit coupling mixes them, which can brighten a weak or forbidden transition, though not one that parity forbids, and can shrink the spread between polarisations. r²SCAN+U misplaces the f levels of uranium, so the transitions from or to them are unreliable.", "Spin–orbit coupling, which is left out, splits a partly filled f shell, and may change the gap and this spectrum markedly.", "The onsets share the error of HSE06's gap. We have no test on such magnets, and in our tests on four magnetic dioxides of actinides HSE06 missed the measured gap by 0.3 eV on average.", "Coordinates of k are in the reciprocal axes of the conventional cell.", "The remaining notes are on the crystal's structure and ground state.", "The ground state's moments on uranium are the spins alone, without the orbital moments that spin–orbit coupling brings. The real moments on uranium, and their order, may be quite different, or they may vanish.", "The gap in r²SCAN+U may be too narrow, but a U on Mo or W can also open a gap in a crystal that is really a metal.", "r²SCAN+U can choose the wrong magnetic order, or give one to a crystal that really has none."], "caution": "Some of these results are doubtful; see the notes after them.", "values": {"refractive_index_at_long_wavelengths": 2.32, "electronic_permittivity": 5.36, "refractive_index_at_589_nm": 2.46, "refractive_index_at_589_nm_by_polarisation": {"along a": 2.53, "along b": 2.46, "along c": 2.4}, "birefringence_at_long_wavelengths": 0.125, "birefringence_at_589_nm": 0.135, "abbe_number": null, "onset_of_direct_absorption_at_1_per_μm_eV": 1.91, "onset_above_band_gap_eV": 0.57, "onset_of_direct_absorption_at_10_per_μm_eV": 3.32, "direct_absorption_at_589_nm_per_μm": 1.2, "efficiency_of_an_ideal_solar_cell_0.5_μm_thick_by_direct_absorption_percent": 16.2}, "structure": {"cell": {"a": 6.799, "b": 6.878, "c": 3.474}, "sites": [["U", "2a", 0, 0, 0], ["Mo", "2c", 0.5, 0, 0.5], ["O", "4g", 0.3102, 0, 0], ["O", "4j", 0, 0.1932, 0.5]], "relaxed_in": "r²SCAN+U (U = 1 eV on uranium and 2.7 eV on Mo)", "starting_structure": "a calculated one from the Alexandria database"}, "ground_state": {"method": "r²SCAN+U", "program": "dft", "energy_above_hull_meV_per_atom": 18, "magnetic_order": "ferromagnetic"}, "notes_on_the_results": {"notes": ["Every transition is moved up by 0.43 eV, which makes the least direct gap 1.60 eV, as in HSE06. The band gap in HSE06 is 1.34 eV, and without phonons nothing is absorbed between the two.", "The transition across r²SCAN+U's least direct gap, at the zone-boundary point k = (0, 1, 0.5), is forbidden or nearly so: its Kane energy 2|p|²/m is under 0.01 eV. No transition at that point up to 3.0 eV higher has a mean Kane energy of 1 eV.", "Direct absorption that is under 1 per μm, but can still matter in a thick piece, begins at the least direct gap of 1.60 eV.", "Some polarisation reaches 1 per μm at 1.75 eV, and at 2.39 eV all of them do, a spread of 0.64 eV. By axis, it is first reached at 2.39 eV along a, 2.04 eV along b and 1.75 eV along c. In between, the strongest absorption falls back to 1.8 per μm, at 2.20 eV.", "Up to 9 eV, the mean ε₂, smoothed by 0.1 eV, has peaks of 1.3 at 2.6 eV, 2.0 at 3.5 eV, 2.3 at 4.3 eV and 6.3 at 8.0 eV.", "Light of 589 nm lies above the direct gap, so the index there is the real part of a complex one, which we haven't tested and which can change fast with the wavelength. The mean index rises by 0.0532 from 656 to 486 nm, for an Abbe number of 27.5, which doesn't count, since the crystal absorbs at or near those wavelengths.", "Sunlight (AM1.5G) offers 35.1 mA/cm² above the band gap of 1.34 eV, of which a film 500 nm thick on a mirror, with no reflection at its front, absorbs 17.3 by direct transitions. With only the radiative loss of a perfect absorber with that gap, a film's efficiency would be 16.2%.", "HSE06 can hold up moments and open a false gap in a compound of a 4d or 5d metal that is really a metal, as many ruthenates and molybdates are.", "The remaining notes are on the crystal's structure and ground state.", "The crystal lies 18 meV per atom above another structure of this formula, one built by analogy with a form of CrUO₄, in space group Pbcn.", "A U works against bonds between atoms of Mo or W, and favours moments in their place. In this crystal, atoms of Mo or W have moments, and their polyhedra share edges or faces. Not all such neighbours really bond. But if these do, their moments, their couplings and the gap may be false, and a form with shorter bonds may be more stable. An oxide may also seem much more stable than it is: of 36 with such moments, the U lowered the energy above the hull in 28, and by over 100 meV per atom in 11."]}, "run_times": {"this_property": ["HSE06 single point with band energies, 2 runs (6 atoms, 90 k-points, bands at 6 k-points, spin-polarised): 91 to 97 s each on 16 vCPUs (Intel Xeon).", "PBEsol+U single point, 2 runs (6 atoms, 45 k-points, spin-polarised): 8 to 12 s each on 4 vCPUs (Intel Xeon).", "PBEsol+U search for the lowest filling of the orbitals (6 atoms, 45 k-points, spin-polarised, light settings): 9 s on 4 vCPUs (Intel Xeon).", "r²SCAN+U single point with independent-particle optics, 2 runs (6 atoms, 448 k-points, spin-polarised): 84 s (1 k-point for the optics, 26 empty bands) and 22 min (36 empty bands, k·p interpolation between the k-points) on 4 vCPUs (Intel Xeon).", "Together these used 2.4 vCPU-hours."]}}